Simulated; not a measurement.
{"formula": "ZnS", "space_group": "P3m1", "property": "point defect", "of": {"defect": "F on S's site", "site": ["S", "1a", 0, 0, 0.3442]}, "method": {"name": "r²SCAN supercell at one k-point, searched from several starting structures in PBEsol, corrected for its size, and set against HSE06's band edges", "program": "VASP 6.6.1, with our DFT code for the band edges and the permittivity, and pydefect 0.10.1 for the correction"}, "notes": ["The remaining notes are on the crystal's structure and ground state.", "The gap in r²SCAN is typically 20 to 30% too narrow, by our tests."], "caution": "Some of these results are doubtful; see the notes after them.", "values": {"host_band_gap_eV": 3.38, "stable_charges": [1, -1], "transition_levels": [{"charges": "+1/-1", "above_valence_band_eV": 2.53, "below_conduction_band_eV": 0.86}], "formation_energy_with_fermi_level_at_valence_band_top_eV": {"+1": -0.71, "-1": 4.34}, "formation_energy_with_fermi_level_in_mid_gap_eV": 0.98, "growth_for_these_energies": {"favours_the_defect": "most", "chemical_potentials_from_elements_at_0_K_eV": {"F": -3.89, "S": -1.96}, "in_equilibrium_with": ["elemental Zn", "solid ZnF₂ from the Materials Project"]}}, "structure": {"cell": {"a": 3.81, "c": 24.91}, "sites": [["Zn", "1a", 0, 0, 0], ["Zn", "1a", 0, 0, 0.2504], ["Zn", "1a", 0, 0, 0.6253], ["Zn", "1b", "1/3", "2/3", 0.1251], ["Zn", "1b", "1/3", "2/3", 0.3755], ["Zn", "1b", "1/3", "2/3", 0.7502], ["Zn", "1c", "2/3", "1/3", 0.5004], ["Zn", "1c", "2/3", "1/3", 0.8751], ["S", "1a", 0, 0, 0.0937], ["S", "1a", 0, 0, 0.3442], ["S", "1a", 0, 0, 0.719], ["S", "1b", "1/3", "2/3", 0.2189], ["S", "1b", "1/3", "2/3", 0.4691], ["S", "1b", "1/3", "2/3", 0.8439], ["S", "1c", "2/3", "1/3", 0.594], ["S", "1c", "2/3", "1/3", 0.9688]], "relaxed_in": "r²SCAN", "starting_structure": "a calculated one from the Materials Project"}, "ground_state": {"method": "r²SCAN", "program": "our DFT code", "energy_above_hull_meV_per_atom": 0, "magnetic_order": "none"}, "notes_on_the_results": {"notes": ["Charges from +1 to −1 were calculated, in a supercell of 112 atoms whose images lie 10.1 Å apart. There, at one mean-value k-point, away from Γ, VASP relaxed 15 defect structures with PBEsol, and then, with r²SCAN, the best at each charge that the defect held. A relaxation stops, often at its first step in the second functional, once it is predicted to gain under 4 meV more in the first or 8 meV in the second, and that gain is counted. One that runs out of steps may have up to 50 meV left. The size correction (after Kumagai and Oba) uses a static permittivity of 8.5 to 8.6 by axis. Of three sites it is on the one that is lowest at a charge of +1, by 0.03 and 0.05 eV in PBEsol. Its other charges were started only there, and on another site its levels may differ. Of the eight sites that S has, only three were calculated.", "Aligned by the mean electrostatic potential, HSE06's valence-band top lies 0.46 eV below r²SCAN's, and its conduction-band bottom 0.19 eV above r²SCAN's, whose gap is 2.73 eV with the supercell's settings. Unless it is said below, a deep level stays put while those edges move, so its depth changes by that edge's shift.", "The level (+1/−1) takes more than one electron at once (negative U), and there the charge 0 lies 0.12 eV higher with its electron self-trapped (and its self-interaction taken out).", "At a charge of +1, it has 2 Zn at 2.08 Å, where S had 4 Zn at 2.33 Å (of which 2 Zn are now 2.74 to 3.19 Å away), and lies 0.4 Å off the site. At a charge of −1, it has 2 Zn at 1.98 Å, where S had 4 Zn at 2.33 Å (of which 2 Zn are now 2.67 to 2.93 Å away), and lies 1.2 Å off the site, and one Zn atom has moved 0.8 Å towards the defect's site.", "The following capture's numbers are only for information, and aren't settled, since one of its two states is never stable. At a charge of 0 the defect can capture a hole from the valence-band top, which frees 2.64 eV. The atoms then move, by 7.4 amu^½ Å in mass-weighted distance, and give 0.92 eV to phonons, so the emission peaks at 1.72 eV. Of that relaxation, 0.07 eV is the correction for the cell's size, mostly for the ions' polarisation beyond it. The motion and its forces are only those within the cell. By the forces that set off that motion, the phonons' mean energy is 25 meV, and so the Huang–Rhys factor is 36. That makes the band 0.36 eV wide at half its height in the cold, and 0.53 eV at 300 K. The two states' parabolas cross 0.81 eV up, which is the classical barrier to capture without light. Any error in HSE06's gap passes into these energies. This capture is at the level (+1/0), 2.64 eV above the valence-band top and 0.74 eV below the conduction-band bottom. That isn't among the levels above, since the state at a charge of 0 misses being stable by 0.12 eV where it comes nearest. In that state the electron traps itself. 35% of its orbital is on one Zn, with 15% in all on two S and 7% on one F nearby. The Zn's 3 bonds to S, of 2.27 Å, lengthen by 0.11 Å. The Zn moves 0.45 Å relative to those neighbours. Farther out, one F at 2.74 Å moves most, by 0.71 Å.", "With the Fermi level at the valence-band top, the formation energy is 1.94 eV at a charge of 0. By these runs that charge is never stable.", "F₂ is taken as no richer than at 1000 K and 1 bar, and all else is at 0 K. With the Fermi level less than 0.71 eV above the valence-band top its energy is below zero, so it would form until it had pushed the Fermi level back.", "Only the nearest neighbours are listed, so longer bonds may be left out. HSE06 often makes so wide a gap too narrow, by a few tenths of an eV or, in the widest, by over 2 eV, so levels may lie further from one edge or both than is given, and one just inside the true gap may be missed. The edges' error also passes into the formation energies of charged states, and of those with a shallow or localised carrier.", "Another form of this crystal is 1 meV per atom lower, so this one may be unstable to a distortion that this supercell can't hold."], "on_the_method": {"known_error": "Twenty donors' levels were 0.15 eV from measured ones on average, but the seven deeper than 0.1 eV were 0.4 off and the worst 1.4; formation energies were 0.5 eV off for Schottky and Frenkel pairs, nearly all in halides, and a like calculation of neutral oxygen vacancies was 0.8 eV off."}}, "run_times": {"this_property": ["Our DFT code, r²SCAN single point (16 atoms, 36 k-points): 10 s on 4 vCPUs (AMD EPYC).", "Our DFT code, HSE06 single point (16 atoms, 36 k-points): 42 s on 16 vCPUs (AMD EPYC).", "Our DFT code, r²SCAN single point with band energies (16 atoms, 144 k-points, bands at 4 k-points): 22 s on 4 vCPUs (AMD EPYC).", "Our DFT code, r²SCAN DFPT Γ-point phonons, permittivity and Born charges with their ground state (16 atoms, 98 k-points, further k-points of its own for the field's response): 89 s on 16 vCPUs (AMD EPYC).", "pydefect, finite-size charge corrections, 23 runs: 2 to 5 s each on 4 vCPUs (AMD EPYC), summing to 65 s.", "Its runs, timed or not, include those on the perfect crystal, and any on an element, but not those behind its hull of competing phases."]}}